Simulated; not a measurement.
{"molecule": "SiF2(NEtMe)", "what": "The cross section and rate for the ionisation of (ethylmethylamido)difluorosilicon by electrons, with its polarisability, in the gas", "formula": "C3H8F2NSi", "ligands": {"NEtMe": "ethylmethylamido"}, "about": "Each species is calculated as one molecule in vacuum, in its lowest form found. Molecules are chosen to fill series, and some have never been made.", "series": ["The ions of Si(NEtMe)X2, in the gas", "The ions of SiF2X, in the gas"], "method": {"structure": "The lowest form found of the neutral, a doublet, from starts that the learned potential OrbMol-v2 proposed. It was relaxed in ωB97X-D3(BJ), in PySCF.", "cross_section": "The binary-encounter-Bethe (BEB) model of Kim and Rudd (Phys. Rev. A 50, 3954), a formula with no fitted constant, on the binding and kinetic energies of Hartree–Fock orbitals from PySCF 2.15.1. Those are in def2-TZVP. The level with the largest share (98%) of the orbital that ωB97X-D3(BJ)'s ion lacks is moved to ωB97M-V's vertical ionisation energy, as is any that lies above that, and the others keep Hartree–Fock's energies, which are often too deep. The rates depend strongly on those levels, so they're rougher than the peak. It's the total over all the ions that a collision gives, but leaves out excitation followed by autoionisation. Orbitals of like energies are listed together. Atoms beyond Ne have that basis uncontracted, and SBKJC core potentials, after Huo and Kim (Chem. Phys. Lett. 319, 576). Ionisation from those cores is left out.", "on_G₀W₀'s_levels": "The same sum, on ωB97X-D3(BJ)'s orbitals in that basis, with their binding energies from PySCF's G₀W₀ (density-fitted, by analytic continuation), and with no level moved. Each estimates a band of the photoelectron spectrum, without spin–orbit coupling, though beyond about 20 eV a real band often breaks up into satellites. Levels that DFT puts deeper than 40 eV only keep DFT's energies, and are marked so. A level's make-up is Löwdin's, in the free atoms' orbitals. Each spin has levels of its own, which only roughly stand for the ion's multiplets.", "dipole_and_polarisability": "ωB97M-V without its VV10 term, in PySCF, with all electrons in x2c-TZVPPall and diffuse functions. The polarisability is the electronic part alone, from the dipole in small static fields."}, "checks_against_measurements": ["On 13 measured peak cross sections of main-group molecules (etchants, CO2 and halides of Si, Ga, Ge and Sn), BEB on Hartree–Fock's levels is off by a mean of 1.54 Å² (20.6%), and it misses the limits that were set beforehand (20% in values, 50% in their differences, and 85% of those with the right sign). Its mean signed error is -9.8%, and its largest is 3.71 Å². Its differences between related molecules are 38% off, and 10 of the 11 that are clearly not zero have the right sign. On those 13, BEB on G₀W₀'s levels is off by 22.7%, and misses the limits too. On 7 more (alcohols, oxides of nitrogen and C2H2), which are too few to judge, the two are off by 12.5% and 20.6%, or 16.1% and 19.5% with a rough value for SiMe4.", "The rates, and the cross sections away from the peak, aren't checked.", "On 240 measured photoelectron bands up to 20 eV, of 50 small closed-shell molecules with no metal (matched in order), G₀W₀ is off by a mean of 0.24 eV (1.6%) and at most 1.0 eV, which passes the limit of 3% that was set beforehand. On 58 measured first bands of closed shells, many with heavy atoms, G₀W₀ is off by a mean of 0.15 eV (1.3%) and at most 0.5 eV, which passes the limit of 3% that was set beforehand. Radicals' aren't checked.", "On 16 measured polarisabilities (of hydrides, halides, three metallocenes and OsO4), ωB97M-V is off by a mean of 0.31 Å³ (3.6%), which passes the limit of 6% that was set beforehand, as do its trends. It had no case like this one, so this counts as unchecked."], "doubts": ["Some of these results are doubtful; see the notes after them."], "vertical_ionisation_energy_eV": {"ωB97M-V": 8.09, "PBE0-D3(BJ)": 8.13, "r²SCAN-D4": 8.01, "B2GP-PLYP-D3(BJ)": 8.09, "CCSD(T)": 8.15}, "Hartree–Fock_orbitals_[binding_eV,kinetic_eV,electrons]": [[9.4, 36.3, 1, "moved to the ionisation energy"], [10.3, 40.5, 1], [11.4, 36.0, 1], [13.4, 31.6, 2], [14.0, 35.2, 2], [14.4, 32.1, 2], [15.1, 29.4, 2], [15.7, 33.5, 2], [16.5, 37.0, 2], [17.2, 54.0, 2], [17.5, 73.1, 2], [17.6, 58.0, 2], [17.9, 69.3, 2], [18.2, 74.5, 1], [18.7, 73.1, 1], [19.1, 53.5, 2], [19.1, 76.6, 1], [19.5, 78.8, 1], [20.7, 63.9, 1], [21.1, 61.3, 1], [22.6, 38.6, 2], [25.1, 37.0, 2], [27.7, 37.1, 2], [33.1, 46.3, 2], [43.2, 102.6, 4], [306.2, 436.0, 6], [423.4, 601.8, 2], [715.3, 1013.4, 4]], "BEB_cross_section_Å²": {"10 eV": 0.196, "12 eV": 0.514, "15 eV": 1.25, "20 eV": 3.6, "30 eV": 8.09, "50 eV": 12.4, "70 eV": 13.6, "100 eV": 13.7, "200 eV": 11.4, "500 eV": 6.99, "1000 eV": 4.31}, "its_peak": {"eV": 86, "Å²": 13.8}, "BEB_rate_coefficient_for_Maxwellian_electrons_m³_per_s": {"kT = 2 eV": {"value": 3e-16, "with_the_methods'_highest_and_lowest_ionisation_energies": [2.9e-16, 3.1e-16]}, "kT = 3 eV": {"value": 2.1e-15, "with_the_methods'_highest_and_lowest_ionisation_energies": [2.1e-15, 2.2e-15]}, "kT = 5 eV": {"value": 1.4e-14, "with_the_methods'_highest_and_lowest_ionisation_energies": [1.4e-14, 1.4e-14]}, "kT = 10 eV": {"value": 8e-14, "with_the_methods'_highest_and_lowest_ionisation_energies": [8e-14, 8.1e-14]}}, "on_G₀W₀'s_levels": {"G₀W₀_levels_[binding_eV,kinetic_eV,electrons,make-up]": [[8.5, 37.8, 1, "28% N 2p, 26% Si 3s"], [9.5, 41.8, 1, "62% N 2p"], [10.3, 40.3, 1, "44% N 2p"], [12.7, 33.0, 2, "46% C 2p, 41% H 1s"], [13.2, 37.3, 2, "44% C 2p, 29% H 1s"], [13.6, 33.2, 2, "62% C 2p, 28% H 1s"], [14.3, 38.4, 2, "55% C 2p, 28% H 1s"], [14.8, 42.1, 2, "42% C 2p, 22% H 1s"], [15.2, 77.9, 3, "83% F 2p"], [15.5, 79.5, 1, "87% F 2p"], [15.7, 56.4, 4, "50% F 2p, 27% C 2p"], [16.2, 61.8, 2, "62% F 2p"], [16.4, 49.2, 1, "36% F 2p, 33% C 2p"], [16.5, 45.3, 1, "35% C 2p, 29% F 2p"], [17.1, 61.0, 1, "57% F 2p"], [17.4, 46.9, 2, "36% F 2p, 28% C 2p"], [17.4, 67.9, 1, "69% F 2p"], [18.8, 55.0, 2, "46% F 2p"], [20.4, 38.3, 2, "26% H 1s, 25% C 2s"], [22.5, 38.0, 2, "36% C 2s, 29% H 1s"], [24.4, 38.2, 2, "53% C 2s, 26% H 1s"], [28.4, 47.1, 2, "44% N 2s, 24% C 2s"], [37.1, 102.8, 4, "86% F 2s"], [280.3, 435.5, 6, "99% C 1s", "DFT's"], [392.4, 601.3, 2, "100% N 1s", "DFT's"], [673.6, 1012.9, 4, "100% F 1s", "DFT's"]], "BEB_cross_section_Å²": {"10 eV": 0.167, "12 eV": 0.567, "15 eV": 1.53, "20 eV": 4.52, "30 eV": 9.56, "50 eV": 14.1, "70 eV": 15.4, "100 eV": 15.5, "200 eV": 12.8, "500 eV": 7.75, "1000 eV": 4.76}, "its_peak": {"eV": 84, "Å²": 15.6}, "BEB_rate_coefficient_for_Maxwellian_electrons_m³_per_s": {"kT = 2 eV": 3.2e-16, "kT = 3 eV": 2.5e-15, "kT = 5 eV": 1.7e-14, "kT = 10 eV": 9.5e-14}, "agreement": "Its first level, at 8.48 eV, is 5% above ωB97M-V's vertical ionisation energy. Its peak is 13% above that on Hartree–Fock's levels, and its rate at kT = 3 eV is 17% above theirs."}, "in_ωB97M-V": {"dipole_moment_D": 2.89, "mean_polarisability_Å³": 11.4}, "atoms_in_ωB97X-D3(BJ)_Å": "Si 0.000 0.000 0.000; F -0.192 -0.511 -1.509; F 0.316 1.573 -0.044; C -3.033 1.403 1.893; C -1.771 0.554 2.028; N -1.474 -0.217 0.821; C -2.315 -1.382 0.590; H -3.924 0.783 1.712; H -3.208 1.979 2.815; H -2.931 2.110 1.055; H -0.914 1.212 2.243; H -1.864 -0.134 2.889; H -2.295 -2.073 1.452; H -3.362 -1.083 0.412; H -1.972 -1.927 -0.301", "notes_on_the_results": {"doubts": ["In the reference determinant of CCSD(T), SiF2(NEtMe)⁺ at the neutral's structure is a mixture of spins (⟨S²⟩ is 0.45, against 0.00 for a pure singlet), which makes CCSD(T) less sure."]}, "run_times": ["ωB97X-D3(BJ) relaxations of a neutral species, with its vibrations, and its single points in four functionals and with spin–orbit coupling, and its ions at that structure, its Hartree–Fock orbitals and its dipole in small fields, in PySCF (15 atoms): 799 s on 8 vCPUs (AMD EPYC).", "ωB97X-D3(BJ) single points of a neutral and its cation, with the neutral's Hartree–Fock orbitals and G0W0 levels, in PySCF (15 atoms): 212 s on 4 vCPUs (Intel Xeon)."]}